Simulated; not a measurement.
{"formula": "LiNiAcF6", "space_group": "P312", "property": "magnetic ground state among collinear orders", "method": {"name": "r²SCAN+U (U = 2.4 eV on Ni)", "program": "dft", "known_error": "On oxides and halides with a U in our tests, it told rightly whether a magnet has a net moment or is an antiferromagnet in 158 of 184, missed measured ordered moments by 0.3 μB on average, and gave an order to 10 of 11 that really have none."}, "notes": ["The moments are spins alone, and a site's is that within a sphere whose radius is about 0.4 of its atom's shortest bond.", "The values with spin–orbit coupling rest on a further run, with no atom moved and the spins started along c. All the others leave it out.", "In our tests on five chlorides and bromides, the gap in r²SCAN with a U was up to 1.5 eV too narrow. We have tested no fluoride, whose gap may be several eV too narrow."], "caution": "Some of these results are doubtful; see the notes after them.", "values": {"magnetic_order": "ferromagnetic", "kind_of_order_is_decided_in_this_method": false, "net_moment_μB_per_formula_unit": 2.0, "magnetisation_T": 0.19, "site_moments_μB": {"Ni": 1.75}, "with_spin_orbit": {"sizes_of_spin_moments_μB": {"Ni": 1.75}, "net_spin_moment_μB_per_formula_unit": 2.0}, "without_it_on_the_same_k_points": {"sizes_of_spin_moments_μB": {"Ni": 1.75}, "net_spin_moment_μB_per_formula_unit": 2.0}, "list_of_orders": [{"order": "spins opposed in 2/3 of the Ni–Ni pairs at 5.22 Å and half at 5.28 Å", "energy_meV_per_magnetic_atom": -0.1}, {"order": "spins opposed in 2/3 of the Ni–Ni pairs at 5.22 Å and none at 5.28 Å", "energy_meV_per_magnetic_atom": -0.1}, {"order": "spins opposed in 2/3 of the Ni–Ni pairs at 5.22 Å and all at 5.28 Å", "energy_meV_per_magnetic_atom": -0.1}, {"order": "spins opposed in none of the Ni–Ni pairs at 5.22 Å and all at 5.28 Å", "energy_meV_per_magnetic_atom": 0.0}, {"order": "parallel spins", "energy_meV_per_magnetic_atom": 0}]}, "structure": {"cell": {"a": 5.217, "c": 5.28}, "sites": [["Li", "1a", 0, 0, 0], ["Ni", "1c", "1/3", "2/3", 0], ["Ac", "1f", "2/3", "1/3", 0.5], ["F", "6l", 0.0374, 0.3362, 0.2168]], "relaxed_in": "r²SCAN+U (U = 2.4 eV on Ni)", "starting_structure": "a calculated one from the Alexandria database"}, "ground_state": {"method": "r²SCAN+U", "program": "dft", "energy_above_hull_meV_per_atom": 75}, "notes_on_the_results": {"notes": ["By their coarse meshes of k-points, the list's energies can be several meV off.", "The lowest orders that were compared lie within 1 meV per magnetic atom of each other, so in this method the crystal would order only below about 10 K, if at all, unless other pairs of spins couple more strongly.", "The magnetic order is undecided, since the lowest states are too close to rank with confidence. One of them has opposed spins and no net moment, and the values are for another.", "This is the lowest state found from six collinear starts. The list's distances and energies, per Ni, are from rougher runs with fewer k-points, on the structure relaxed from parallel spins. With the full k-points, and relaxed only where that promised a gain, the best other state lies within 0.1 meV per Ni of it. The gap depends on the order: in r²SCAN+U and on the same k-points, another state, with opposed spins and no net moment, has a gap that is 0.05 eV wider. The list leaves out the state without moments, which lies at +3136."]}}